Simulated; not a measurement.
{"formula": "Tl2UGeTe4", "space_group": "P2/m", "property": "magnetic ground state among collinear orders", "method": {"name": "r²SCAN+rVV10", "program": "dft", "known_error": "On compounds of Ce, Yb and the actinides in our tests, it told rightly whether a magnet has a net moment or is an antiferromagnet in 29 of 41, and gave moments to 30 of 43 that have no magnetic order. Its competing phases and elements may have used any of our builds. Put on one zero, their energies agreed within 0.13 meV per atom in nine of ten, but about one magnetic run in fifty ended in another state."}, "notes": ["The moments are spins alone, and a site's is that within a sphere whose radius is about 0.4 of its atom's shortest bond.", "A label such as Te1 counts that element's sites, in the structure's order.", "A partly filled 5f shell has several states in r²SCAN, and a calculation can end in one that is up to 0.1 eV per atom above the lowest, with another gap and another ranking of the magnetic orders.", "The moments on uranium are the spins alone, without the orbital moment, which opposes the spin and is usually as large or larger. The real moments on uranium, and their order, may be quite different, or they may vanish.", "The ground state leaves out spin–orbit coupling, which may narrow or close its gap."], "caution": "Some of these results are doubtful; see the notes after them.", "structure": {"cell": {"a": 7.641, "b": 4.429, "c": 8.266, "beta": 107.44}, "sites": [["Tl", "1a", 0, 0, 0], ["Tl", "1e", 0.5, 0.5, 0], ["U", "1f", 0, 0.5, 0.5], ["Ge", "1g", 0.5, 0, 0.5], ["Te", "2m", 0.2425, 0, 0.7134], ["Te", "2n", 0.2651, 0.5, 0.2928]], "relaxed_in": "r²SCAN+rVV10", "starting_structure": "a calculated one from the Alexandria database"}, "values": {"magnetic_order": "antiferromagnetic", "kind_of_order_is_decided_in_this_method": true, "net_moment_μB_per_formula_unit": 0.0, "site_moments_μB": {"U": [2.18, -2.18], "Te1": [0.05, -0.05], "Te2": [0.05, -0.05]}}, "ground_state": {"method": "r²SCAN+rVV10", "program": "dft", "energy_above_hull_meV_per_atom": 40}, "notes_on_the_results": {"notes": ["By their coarse meshes of k-points, the list's energies can be several meV off.", "Spins are parallel out to 4.43 Å, and opposed in all of the U–U pairs at 7.64 Å and in none at 8.27 Å. The spins form alternating (100) layers, 7.3 Å apart.", "This is the lowest state found from nine collinear starts. The list's distances and energies, per U, are from rougher runs with fewer k-points, on the structure relaxed from parallel spins. With the two compared states relaxed and with the full k-points, this state lies 8.0 meV per U below parallel spins. The list leaves out further states, from −4.4 up.", "Its bands and formation energy have no values with spin–orbit coupling, since the further runs for that didn't find the crystal's gap again, even without the coupling.", "The sizes of their spin moments in μB with the coupling, and in brackets without it, are: U 2.07 (2.22).", "In r²SCAN+rVV10, a gap as narrow as this crystal's is often half the real one, or less."]}}